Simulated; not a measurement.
{"formula": "C26H38Ge2N4", "space_group": "P-1", "property": "orbital make-up of the electronic states", "method": {"name": "r²SCAN+rVV10, with Löwdin's projections of the states", "program": "our DFT code", "known_error": "In our tests on 61 crystals, our DFT code and VASP agreed within 0.05 eV on a centre and 1 point on a share nine times in ten, but another choice of orbitals often changes a share by 10 to 60% of itself, and typically moves a centre by 0.1 eV, or by 0.3 for an early metal's d and 0.7 for a metal's p."}, "notes": ["Our DFT code projects the states on free atoms' orbitals, made orthogonal by Löwdin's method, and our own script averages over energy, so counts and shares are approximate.", "A shell's centre is the mean energy of the middle 80% of its filled states, over all its element's atoms, and its marks are the means around their 10% and 90% points. Its count includes its share of the bonds, so a formally empty shell has one too.", "What a shell has below the lowest energy that is counted, as in the 2s bands of N, O and F, is left out, so its count can be short.", "Energies are from the valence-band top, and states are counted down to −12 eV, or −17 for Ge 4s. A shell may have gaps between its marks, so its centre is a mean and needn't be a level. Weight in a distant band can pull a mark far out, and the centre too.", "The shares of the highest filled and the lowest empty state are means over any states that are degenerate with them. Those within 0.3 eV can differ, since a flatter band nearby can outweigh that state.", "The rest of the states lies in shells that aren't named, such as most elements' outer s, or in no orbital, as between the atoms.", "The remaining notes are on the crystal's structure and ground state.", "In a crystal of molecules, the gap in r²SCAN+rVV10 was typically 35 to 45% narrower than by G₀W₀ in our tests."], "values": {"filled_shells": {"N 2p": {"electrons_per_atom": 3.6, "centre_eV": -4.97, "lower_mark_eV": -9.3, "upper_mark_eV": -0.8}, "H 1s": {"electrons_per_atom": 0.7, "centre_eV": -5.76, "lower_mark_eV": -9.3, "upper_mark_eV": -3.5}, "Ge 4s": {"electrons_per_atom": 1.6, "centre_eV": -5.6, "lower_mark_eV": -10.4, "upper_mark_eV": -1.7}, "Ge 4p": {"electrons_per_atom": 1.7, "centre_eV": -2.3, "lower_mark_eV": -6.2, "upper_mark_eV": -0.2}, "C 2p": {"electrons_per_atom": 2.9, "centre_eV": -5.5, "lower_mark_eV": -9.0, "upper_mark_eV": -2.5}}, "shares_within_0.3_eV_of_the_valence_band_top_percent": {"C 2p": 55, "N 2p": 26, "Ge 4p": 15, "H 1s": 2, "the rest": 2}, "shares_within_0.3_eV_of_the_conduction_band_bottom_percent": {"Ge 4p": 55, "C 2p": 31, "N 2p": 7, "H 1s": 2, "the rest": 4}, "shares_of_the_highest_filled_state_percent": {"C 2p": 55, "N 2p": 27, "Ge 4p": 14, "H 1s": 2, "the rest": 2}, "shares_of_the_lowest_empty_state_percent": {"Ge 4p": 53, "C 2p": 36, "N 2p": 5, "H 1s": 2, "the rest": 4}}, "structure": {"cell": {"a": 5.765, "b": 6.193, "c": 18.232, "alpha": 98.64, "beta": 91.24, "gamma": 99.88}, "sites": [["N", "2i", 0.0379, 0.0924, 0.3807], ["N", "2i", 0.1039, 0.1411, 0.7427], ["H", "2i", 0.0282, 0.4814, 0.5824], ["H", "2i", 0.0773, 0.8249, 0.838], ["H", "2i", 0.1045, 0.1524, 0.4962], ["H", "2i", 0.1189, 0.4969, 0.2152], ["H", "2i", 0.1078, 0.8827, 0.936], ["H", "2i", 0.1828, 0.6587, 0.1091], ["H", "2i", 0.2093, 0.8929, 0.0632], ["H", "2i", 0.2094, 0.4371, 0.8163], ["H", "2i", 0.2244, 0.6552, 0.5338], ["H", "2i", 0.2001, 0.2796, 1.002], ["H", "2i", 0.2397, 0.9288, 0.1614], ["H", "2i", 0.22, 0.5018, 0.9505], ["H", "2i", 0.296, 0.3239, 0.4461], ["H", "2i", 0.3577, 0.9353, 0.8823], ["H", "2i", 0.4053, 0.2491, 0.8114], ["H", "2i", 0.4087, 0.9771, 0.4534], ["H", "2i", 0.4439, 0.3382, 0.9468], ["H", "2i", 0.4397, 0.4077, 0.2901], ["H", "2i", 0.4079, 0.3493, 0.5925], ["Ge", "2i", 0.2018, 0.8931, 0.6885], ["C", "2i", 0.0394, 0.5772, 0.5363], ["C", "2i", 0.0752, 0.7856, 0.2921], ["C", "2i", 0.1112, 0.2445, 0.449], ["C", "2i", 0.1216, 0.1756, 0.8833], ["C", "2i", 0.143, 0.8261, 0.1125], ["C", "2i", 0.1567, 0.9196, 0.3612], ["C", "2i", 0.1695, 0.9411, 0.8849], ["C", "2i", 0.1782, 0.6008, 0.2676], ["C", "2i", 0.2179, 0.2603, 0.8124], ["C", "2i", 0.2539, 0.3329, 0.9494], ["C", "2i", 0.3436, 0.8708, 0.4019], ["C", "2i", 0.3611, 0.5514, 0.3097], ["C", "2i", 0.4455, 0.687, 0.3761]], "relaxed_in": "r²SCAN+rVV10", "starting_structure": "a measured one from the Crystallography Open Database"}, "ground_state": {"method": "r²SCAN+rVV10", "program": "our DFT code", "energy_above_hull_meV_per_atom": 110, "magnetic_order": "none"}, "run_times": {"this_property": ["Our DFT code, r²SCAN+rVV10 single point with density of states (70 atoms, 60 k-points, 270-point k-mesh for the density of states): 2.0 min on 16 vCPUs (AMD EPYC)."]}}